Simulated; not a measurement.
{"formula": "BaTiTeO6", "space_group": "P312", "property": "lattice thermal conductivity", "of": {"temperature_K": 300}, "method": {"name": "the phonons' Boltzmann equation with three-phonon, four-phonon and isotope scattering, and wave-like tunnelling between branches, on forces from r²SCAN", "program": "The DFT code, phono3py 4.13 and FourPhonon 1.3, with our own scripts for the force constants", "known_error": "In our test of r²SCAN near 300 K on 44 crystals that are bonded in three dimensions, it lay typically 13% above single crystals' measured values and 50% above polycrystals', and one in ten was off by a factor of 2."}, "notes": ["The crystal is taken as perfectly ordered, and any mixing of its elements on one kind of site, as in a solid solution, would usually lower the conductivity, and greatly if their masses differ widely.", "The conductivity is a mean over directions, for the perfect lattice as it is at 0 K, whether or not that survives to this temperature.", "The force constants were fitted to the forces in 158 randomly displaced supercells, with Born charges found by perturbation theory with r²SCAN.", "The strongest bonds set the cubic forces' share, which says little of a loosely held atom.", "The carriers' medians are weighted by the heat that each mode carries, and that of the free path needn't be the product of the other two. These medians follow whichever modes still carry the heat, so more scattering can raise them.", "Branches are counted from the lowest at each wavevector.", "The phonons' mesh has 1,089 wavevectors, and a listed mode's share of the heat is that of all its equivalent wavevectors together. The modes nearest Γ also stand for the longer waves that the mesh misses, so their shares, and those of the lowest frequencies, depend on the mesh.", "Tunnelling between branches is in the conductivity, and is left out of the shares of the heat and of the medians.", "Wavevectors q are in the reciprocal axes of the conventional cell.", "The values leave out spin–orbit coupling.", "The remaining notes are on the crystal's structure and ground state.", "The gap in r²SCAN is typically 20 to 30% too narrow, by our tests."], "caution": "Some of these results are doubtful; see the notes after them.", "values": {"conductivity_W_per_m_K": 5.1, "conductivity_by_axis_W_per_m_K": {"a": 5.9, "b": 5.9, "c": 3.4}, "isotopically_pure_conductivity_W_per_m_K": 5.1, "conductivity_in_100_nm_grains_W_per_m_K": 3.7, "conductivity_by_axis_within_one_100_nm_grain_W_per_m_K": {"a": 4.5, "b": 4.5, "c": 2.2}, "frequency_below_which_heat_is_carried_in_100_nm_grains_cm-1": {"50%": 68, "90%": 220}, "percent_of_heat_by_the_lowest_three_branches_in_100_nm_grains": 67, "lattice_thermal_diffusivity_mm2_per_s": 2.5, "isochoric_heat_capacity_MJ_per_m3_K": 2.04, "heat_carriers": {"median_free_path_nm": 24, "median_speed_km_per_s": 2.8, "median_lifetime_ps": 9.7, "percent_of_heat_capacity_that_carries_half_the_heat": 2.2}, "frequency_below_which_heat_is_carried_cm-1": {"50%": 60, "90%": 178}, "percent_of_heat_by_frequency_cm-1": {"0 to 50": 41, "50 to 100": 37, "100 to 150": 8, "150 to 200": 5, "200 to 250": 2, "250 to 300": 1, "300 to 350": 2, "over 350": 3}, "percent_of_heat_by_branch": {"1": 23, "2": 24, "3": 28, "4": 3, "5": 4, "6": 5, "7 to 27": 14}, "modes_that_carry_the_most_heat": [{"branch": 3, "at": "q = (1/11, 0, 0)", "equivalent_wavevectors": 6, "frequency_cm-1": 42, "speed_km_per_s": 6.0, "lifetime_ps": 35, "percent_of_heat": 7.7}, {"branch": 2, "at": "q = (1/11, 0, 1/9)", "equivalent_wavevectors": 12, "frequency_cm-1": 28, "speed_km_per_s": 2.9, "lifetime_ps": 49, "percent_of_heat": 4.5}, {"branch": 3, "at": "q = (1/11, 0, 1/9)", "equivalent_wavevectors": 12, "frequency_cm-1": 49, "speed_km_per_s": 5.4, "lifetime_ps": 13, "percent_of_heat": 4.1}, {"branch": 3, "at": "q = (0, 0, 1/9)", "equivalent_wavevectors": 2, "frequency_cm-1": 30, "speed_km_per_s": 4.5, "lifetime_ps": 73, "percent_of_heat": 3.3}, {"branch": 1, "at": "q = (1/11, 0, 1/9)", "equivalent_wavevectors": 12, "frequency_cm-1": 26, "speed_km_per_s": 3.4, "lifetime_ps": 21, "percent_of_heat": 2.5}, {"branch": 2, "at": "q = (1/11, 0, 0)", "equivalent_wavevectors": 6, "frequency_cm-1": 24, "speed_km_per_s": 3.5, "lifetime_ps": 22, "percent_of_heat": 1.6}, {"branch": 3, "at": "q = (1/11, 1/11, 0)", "equivalent_wavevectors": 6, "frequency_cm-1": 68, "speed_km_per_s": 4.4, "lifetime_ps": 13, "percent_of_heat": 1.2}, {"branch": 2, "at": "q = (1/11, 1/11, 0)", "equivalent_wavevectors": 6, "frequency_cm-1": 37, "speed_km_per_s": 3.1, "lifetime_ps": 25, "percent_of_heat": 1.1}], "heat_capacity_weighted_anharmonic_linewidth_percent_of_frequency": 1.7, "cubic_forces_at_classical_thermal_displacements_percent_of_harmonic": 14, "four_phonon_percent_of_heat_carrying_phonons_scattering": 7, "tunnelling_percent_of_conductivity": 3}, "structure": {"cell": {"a": 5.233, "c": 5.748}, "sites": [["Ba", "1a", 0, 0, 0], ["Ti", "1d", "1/3", "2/3", 0.5], ["Te", "1f", "2/3", "1/3", 0.5], ["O", "6l", 0.3937, 0.0057, 0.6904]], "relaxed_in": "r²SCAN", "starting_structure": "a calculated one, made by putting other elements into a structure from the Materials Project or the Crystallography Open Database and relaxing it with the learned potential PET-OMat"}, "ground_state": {"method": "r²SCAN", "program": "dft", "energy_above_hull_meV_per_atom": 0, "magnetic_order": "none"}, "notes_on_the_results": {"notes": ["The conductivity would be 7% higher without four-phonon scattering, and unchanged in the relaxation-time approximation.", "Our own correction for the longest sound waves, which phono3py's mesh samples poorly, gives 10% of the conductivity.", "The grains' walls are taken to scatter every phonon. The conductivity in grains includes 0.18 W/(m K) of tunnelling, which was calculated again with the walls' scattering added to the modes' widths. The values by axis within one grain include tunnelling.", "Tunnelling isn't calculated again for the mean values without four-phonon scattering and with one isotope of each element, but is held at 0.18 W/(m K).", "By the fitted force constants, the lowest optical mode at Γ is 94 cm⁻¹, moving the atoms mostly perpendicular to c, with 66% of its kinetic energy on Ba, 16% on Te and 13% on O; and the lowest mode of the waves that double the cell, at L, is 37 cm⁻¹, moving the atoms mostly perpendicular to c, with 59% of its kinetic energy on Ba, 18% on O and 15% on Te. Under 40 cm⁻¹ the fit can be off by tens of cm⁻¹, and can hide a weak instability. A mode can be low because its atoms are heavy, so these shares needn't show which atom is held most loosely.", "A separate calculation of its harmonic spectrum, by frozen waves, found no imaginary mode at its own wavevectors."]}, "run_times": {"this_property": ["Drawing of randomly displaced supercells: 2 s on 4 vCPUs (AMD EPYC).", "r²SCAN single point, 146 runs: from 8 s (27 atoms, 9 k-points) to 25 s (45 atoms, 2×2×2 k-mesh) on 4 vCPUs (AMD EPYC), summing to 37 min.", "r²SCAN single point, 16 runs (45 atoms): from 7 s to 10 s (both of those: 9 k-points) on 16 vCPUs (AMD EPYC), summing to 2.3 min.", "r²SCAN DFPT permittivity and Born charges with their ground state (9 atoms, 5×5×5 k-mesh, further k-points of its own for the field's response): 10 s on 16 vCPUs (AMD EPYC).", "phono3py and FourPhonon, phonon Boltzmann transport with three-phonon scattering and randomly sampled four-phonon processes, after a fit of force constants to given forces (9 atoms, 1,089 three-phonon q-points): 3.9 min on 16 vCPUs (AMD EPYC).", "Together these used 4.2 vCPU-hours."]}}